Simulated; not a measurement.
{"material": "amorphous Si₈₉B₁₁ oxynitride with 62% N", "family": "silicate glasses and oxynitrides", "design": {"base": "Si", "second": "B", "second_percent": 11, "third": null, "third_percent": 0, "fourth": null, "fourth_percent": 0, "nitrogen": 62}, "nominal_atomic_percent": {"B": 4.43, "N": 37.05, "O": 22.71, "Si": 35.82}, "method": "One cell of this glass, which learned potentials quenched from the melt and DFT then relaxed. One cell's values scatter about the glass's. Springs kept the hot anions from pairing. So fast a quench leaves more disorder than a real glass has, and the composition may really crystallise or unmix. VASP then calculated the cells in r²SCAN+rVV10 at one k-point, without spin. A learned potential proposes how the ions follow a strain or a field, and directions in which it slides are pinned. That can leave one cell's modulus a fifth too high. The moduli are Voigt's averages, an upper bound. Neighbours are counted within 1.32 times the cation's usual distance to its three nearest anions, and their means are over the cations. The mean bond length averages each kind of bond's median. The formation energy is from the elements' crystals and molecules, with no correction. The electrons' responses are plain r²SCAN's. The spectrum is of independent electrons on a finer mesh, with the empty bands raised by HSE06's shift. Tauc's line is fitted where α is 30,000 to 200,000 per cm, and no gap is given where it ends well below the cells' lowest transitions. The index is at 633 nm, from ε∞ in a finite field, with that spectrum's dispersion.", "check_against_measurements": {"summary": "Against measurements on dense films and bulk glasses of oxides and oxynitrides, this method's mean error, and its root-mean-square error in a change, were: density 1% low and 5% (45 cases); Young's modulus 18% low and 21% (29 cases); index 1% high and 3% (34 cases); dielectric constant κ 3% low and 37% (76 cases); Tauc gap 13% low and 23% (31 cases, and 1 with no value). Over amorphous materials of all sorts, they were 1% high and 2% for 50 bond lengths, and 1% high and 13% for 53 coordination numbers. No formation energy or thermal conductivity was compared.", "properties": {"density": {"bar": "met", "least_change_taken_as_resolved": "12%"}, "Young's modulus": {"bar": "missed, with an error in a change of 21% (23% among films), against a bar of 11% and 64% for predicting no change", "least_change_taken_as_resolved": "26%"}, "refractive index": {"bar": "missed, with an error in a change of 4.1% among films, against a bar of 3.5% and 19% for predicting no change", "least_change_taken_as_resolved": "7%"}, "dielectric constant κ": {"bar": "missed, with an error in a change of 37% (45% among films), against a bar of 15% and 90% for predicting no change", "least_change_taken_as_resolved": "57%"}, "Tauc gap": {"bar": "missed, with an error in a change of 23%, against a bar of 9% and 39% for predicting no change", "least_change_taken_as_resolved": "26%"}, "mean bond length": {"bar": "missed, with an error in a change of 2.7% among films, against a bar of 2% and 22% for predicting no change", "least_change_taken_as_resolved": "4%"}, "mean coordination number": {"bar": "missed, with an error in a change of 13% (15% among films), against a bar of 10% and 69% for predicting no change", "least_change_taken_as_resolved": "17%"}}}, "atoms_in_the_cell": {"B": 4, "N": 36, "O": 22, "Si": 35}, "density_g_per_cm3": 2.79, "youngs_modulus_gpa": 178.966, "mean_coordination": 3.872, "mean_bond_length_angstrom": 1.681, "formation_energy_ev_per_atom": -1.661, "static_dielectric_constant": 6.494, "refractive_index": 1.841, "tauc_gap_ev": 4.421, "bulk_modulus_gpa": 121.578, "shear_modulus_gpa": 71.321, "electronic_dielectric_constant": 3.307, "hse06_gap_between_levels_at_gamma_ev": 2.983, "failures": [], "structure_from_the_learned_potential": {"cubic_cell_side_angstrom": 10.403, "positions_angstrom": {"B": [[0.967, 9.64, 5.194], [5.991, 6.936, 1.229], [3.307, 8.683, 5.971], [1.465, 5.319, 7.765]], "N": [[2.425, 8.083, 2.034], [0.314, 1.999, 1.183], [9.457, 2.575, 5.883], [2.443, 0.372, 2.359], [0.186, 10.28, 6.305], [8.152, 6.215, 3.618], [6.259, 2.584, 6.413], [1.32, 2.694, 3.799], [1.484, 5.373, 0.741], [9.177, 4.6, 0.524], [6.755, 1.18, 2.995], [0.198, 4.721, 4.522], [2.96, 5.413, 7.934], [1.262, 9.094, 8.739], [6.557, 3.952, 4.018], [6.653, 8.808, 8.561], [2.382, 9.254, 5.037], [9.014, 10.207, 1.621], [3.583, 2.915, 7.008], [6.597, 3.792, 9.995], [0.675, 6.494, 7.714], [9.756, 7.25, 5.144], [8.532, 3.293, 8.515], [3.012, 7.397, 9.827], [6.383, 1.097, 8.793], [4.031, 4.836, 0.115], [9.168, 8.055, 7.65], [4.127, 9.582, 9.922], [0.895, 3.981, 7.546], [5.372, 5.258, 6.31], [9.997, 7.319, 10.288], [7.87, 0.113, 6.617], [7.02, 7.756, 5.957], [8.249, 1.872, 0.493], [0.458, 9.422, 3.826], [6.206, 5.563, 1.656]], "O": [[4.162, 7.673, 5.596], [9.097, 3.271, 2.938], [6.906, 7.509, 0.414], [4.883, 7.637, 1.542], [6.436, 10.194, 0.651], [5.697, 6.546, 4.008], [5.048, 0.493, 6.475], [2.278, 3.1, 9.571], [1.698, 1.268, 7.908], [3.417, 8.984, 7.308], [5.322, 6.49, 8.873], [2.482, 5.466, 3.145], [2.706, 3.05, 1.684], [8.946, 5.161, 6.702], [0.135, 6.503, 2.437], [5.245, 3.104, 1.876], [9.901, 0.499, 9.192], [7.798, 6.054, 8.9], [2.846, 4.712, 5.349], [8.142, 8.991, 3.765], [4.533, 2.252, 4.382], [9.226, 0.903, 4.174]], "Si": [[9.376, 9.933, 3.253], [9.817, 6.054, 3.909], [10.265, 5.93, 0.642], [7.347, 2.352, 9.447], [5.488, 4.272, 0.796], [2.126, 2.805, 8.002], [7.722, 8.838, 7.21], [1.836, 4.344, 4.155], [2.07, 9.41, 3.19], [6.505, 1.027, 7.079], [0.112, 7.77, 8.81], [5.545, 6.9, 5.572], [8.138, 7.638, 4.624], [0.636, 0.066, 8.009], [3.822, 6.024, 9.295], [9.696, 6.67, 6.738], [1.835, 6.467, 2.073], [2.552, 4.046, 0.445], [9.585, 3.706, 7.19], [8.048, 4.621, 9.58], [6.68, 5.488, 3.256], [3.639, 8.33, 0.762], [10.076, 3.062, 4.275], [3.752, 4.625, 6.661], [2.956, 8.813, 8.825], [4.58, 1.979, 5.982], [5.811, 10.012, 9.584], [6.717, 7.224, 9.24], [9.236, 0.841, 5.808], [7.419, 0.618, 1.629], [5.802, 2.461, 3.266], [1.764, 1.86, 2.293], [9.361, 3.071, 1.352], [9.735, 0.811, 0.403], [6.345, 4.026, 5.661]]}}, "structure_relaxed_by_dft": {"cubic_cell_side_angstrom": 10.387, "positions_angstrom": {"B": [[0.969, 9.638, 5.176], [6.001, 6.962, 1.25], [3.303, 8.684, 5.967], [1.468, 5.31, 7.768]], "N": [[2.427, 8.047, 2.044], [0.305, 1.977, 1.17], [9.434, 2.571, 5.867], [2.465, 0.336, 2.318], [0.175, 10.264, 6.283], [8.16, 6.177, 3.629], [6.236, 2.571, 6.383], [1.328, 2.659, 3.773], [1.465, 5.344, 0.726], [9.146, 4.598, 0.527], [6.724, 1.151, 3.005], [0.229, 4.697, 4.521], [2.964, 5.418, 7.922], [1.241, 9.097, 8.752], [6.53, 3.939, 4.01], [6.628, 8.81, 8.554], [2.387, 9.245, 5.02], [8.98, 10.182, 1.606], [3.575, 2.909, 6.993], [6.57, 3.803, 9.96], [0.658, 6.475, 7.755], [9.759, 7.238, 5.149], [8.507, 3.299, 8.489], [3.012, 7.408, 9.824], [6.359, 1.104, 8.764], [4.013, 4.846, 0.134], [9.157, 8.052, 7.66], [4.103, 9.603, 9.908], [0.899, 3.971, 7.538], [5.374, 5.253, 6.301], [9.991, 7.341, 10.327], [7.848, 0.113, 6.603], [7.033, 7.734, 5.963], [8.218, 1.874, 0.492], [0.462, 9.413, 3.801], [6.192, 5.575, 1.656]], "O": [[4.185, 7.692, 5.612], [9.094, 3.27, 2.931], [6.924, 7.522, 0.431], [4.896, 7.679, 1.547], [6.409, 10.188, 0.647], [5.714, 6.553, 4.008], [5.014, 0.483, 6.45], [2.302, 3.074, 9.547], [1.687, 1.256, 7.893], [3.378, 8.983, 7.305], [5.327, 6.479, 8.892], [2.509, 5.413, 3.109], [2.711, 3.015, 1.663], [8.941, 5.158, 6.682], [0.158, 6.473, 2.454], [5.257, 3.098, 1.86], [9.848, 0.501, 9.158], [7.802, 6.066, 8.89], [2.863, 4.706, 5.329], [8.127, 8.959, 3.758], [4.496, 2.23, 4.349], [9.207, 0.894, 4.154]], "Si": [[9.355, 9.902, 3.231], [9.825, 6.029, 3.927], [10.234, 5.924, 0.655], [7.318, 2.361, 9.42], [5.478, 4.284, 0.795], [2.126, 2.791, 7.978], [7.711, 8.832, 7.212], [1.862, 4.306, 4.137], [2.074, 9.375, 3.185], [6.476, 1.025, 7.05], [0.105, 7.769, 8.833], [5.55, 6.894, 5.577], [8.133, 7.61, 4.622], [0.614, 0.064, 7.986], [3.814, 6.032, 9.291], [9.686, 6.667, 6.746], [1.854, 6.428, 2.055], [2.549, 4.025, 0.438], [9.577, 3.7, 7.175], [8.027, 4.625, 9.559], [6.676, 5.472, 3.252], [3.632, 8.352, 0.781], [10.075, 3.041, 4.264], [3.757, 4.621, 6.653], [2.93, 8.823, 8.826], [4.561, 1.978, 5.952], [5.781, 10.019, 9.565], [6.717, 7.233, 9.244], [9.208, 0.839, 5.789], [7.389, 0.621, 1.625], [5.783, 2.449, 3.261], [1.768, 1.824, 2.268], [9.345, 3.066, 1.34], [9.695, 0.801, 0.391], [6.365, 4.028, 5.665]]}}, "run_times": ["melt and quench on the learned potential PET-MAD-S 1.6, 6 runs (97 to 102 atoms): 4,701 to 6,117 s each on 4 vCPUs (AMD EPYC).", "r²SCAN+rVV10 relaxation in VASP, 6 runs (97 to 102 atoms): 152 to 360 s each on 16 vCPUs (AMD EPYC, Intel Xeon).", "r²SCAN response to a field in VASP, 4 runs (97 to 99 atoms): 485 to 729 s each on 16 vCPUs (AMD EPYC, Intel Xeon).", "r²SCAN+rVV10 force constants in VASP, 4 runs (97 to 99 atoms): 386 to 609 s each on 16 vCPUs (AMD EPYC, Intel Xeon).", "r²SCAN+rVV10 elastic constants in VASP, 6 runs (97 to 102 atoms): 455 to 606 s each on 16 vCPUs (AMD EPYC, Intel Xeon).", "HSE06 levels in VASP, 4 runs (97 to 99 atoms): 71 to 121 s each on 16 vCPUs (AMD EPYC, Intel Xeon).", "r²SCAN optical spectrum in VASP, 4 runs (97 to 99 atoms): 333 to 438 s each on 16 vCPUs (AMD EPYC, Intel Xeon)."]}